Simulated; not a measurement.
{"formula": "In2SiO5", "space_group": "Pnnm", "property": "elastic stiffness", "method": {"name": "r²SCAN, from the stresses under strains of about 1% with the atoms relaxed, at 0 K", "program": "dft", "known_error": "In our tests of r²SCAN on semiconductors and insulators without moments, the bulk modulus was typically 6% from the measured one (167 crystals), and the shear modulus 4%, mostly too high (57)."}, "notes": ["The constants are the independent ones, in Voigt's notation, with x along a and y in the plane of a and b.", "The first three moduli are a polycrystal's, as Hill's means of Reuss's and Voigt's bounds, and they give the sound speeds and the Debye temperature. The hydrostatic bulk modulus is a single crystal's, in the limit of zero pressure. The minimum conductivity is Cahill's estimate of what vibrations alone would carry in the same solid fully disordered, at high temperature, and isn't the crystal's.", "An elastically stable crystal can still have unstable vibrations.", "The remaining notes are on the crystal's structure and ground state.", "The gap in r²SCAN is typically 20 to 30% too narrow, by our tests."], "values": {"bulk_modulus_GPa": 114, "shear_modulus_GPa": 47.2, "young_modulus_GPa": 125, "poisson_ratio": 0.32, "elastically_stable": true, "elastic_constants_GPa": {"C11": 123, "C12": 79.8, "C13": 87.1, "C22": 213, "C23": 94.4, "C33": 222, "C44": 43.6, "C55": 37.5, "C66": 66.4}, "density_g_per_cm3": 4.9, "hydrostatic_bulk_modulus_GPa": 109, "bulk_modulus_bounds_GPa": [109, 120], "shear_modulus_bounds_GPa": [45.2, 49.3], "universal_anisotropy_index": 0.55, "bulk_over_shear_modulus": 2.42, "young_moduli_along_x_y_z_GPa": [78.1, 152, 151], "linear_compressibilities_along_x_y_z_per_TPa": [5.96, 1.85, 1.38], "longitudinal_sound_speed_km_per_s": 6.02, "transverse_sound_speed_km_per_s": 3.1, "mean_sound_speed_km_per_s": 3.48, "debye_temperature_K": 426, "minimum_lattice_thermal_conductivity_W_per_m_K": 1.2}, "structure": {"cell": {"a": 8.48, "b": 8.612, "c": 6.267}, "sites": [["In", "4e", 0, 0, 0.2425], ["In", "4g", 0.1418, 0.3613, 0], ["Si", "4g", 0.2435, 0.7426, 0], ["O", "4g", 0.0963, 0.1316, 0], ["O", "4g", 0.1103, 0.6046, 0], ["O", "4g", 0.4111, 0.643, 0], ["O", "8h", 0.2243, 0.8506, 0.2143]], "relaxed_in": "r²SCAN", "starting_structure": "a calculated one from the Alexandria database"}, "ground_state": {"method": "r²SCAN", "program": "dft", "energy_above_hull_meV_per_atom": 71, "magnetic_order": "none"}, "run_times": {"this_property": ["r²SCAN relaxation in a fixed cell for the elastic constants, 2 runs (32 atoms, 54 k-points): 28 s (2 steps) and 82 s (5 steps) on 4 vCPUs (AMD EPYC).", "r²SCAN relaxation in a fixed cell for the elastic constants (32 atoms, 54 k-points, 5 steps): 4 s on one H100 GPU.", "r²SCAN relaxation in a fixed cell for the elastic constants, 4 runs (32 atoms, 54 k-points): from 19 s (5 steps) to 36 s (6 steps) on 16 vCPUs (AMD EPYC), summing to 96 s.", "Together these used 33 vCPU-minutes and 4 s of an H100."]}}